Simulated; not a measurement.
{"series": "Ta(CH3)2Cl2* → Ta(CH3)2Cl* + Cl*, on the clean faces of conductors", "what_changes": "the face", "about": "These values are gathered from the members' own records, and the series may have further members that aren't given here. A pair of members is compared in the methods that have both. The methods disagree on it if two put it in opposite orders, each by more than any stated margin, and it's otherwise too close to tell if one is within that margin. Signs are counted likewise. A percentage is null where the mean size is within the margin. Agreement between methods doesn't show that they're right.", "quantities": [{"quantity": "the reaction's energy, in eV", "methods_and_checks": ["Plane-wave PAW DFT. rev-vdW-DF2 made the structures and vibrations, from starts that learned potentials proposed, and r²SCAN+rVV10, optB88-vdW and RPBE are single points on those structures. optB88-vdW is close kin to rev-vdW-DF2, so their agreement shows little, and RPBE has no dispersion, so it binds large fragments too weakly. A star marks what is adsorbed. Each fragment is alone in its cell on a clean face, where a film that grows is crowded and rough. Energies are electronic, with no zero-point energy unless they say so. Against 9 binding energies of H, O and small molecules on Ru, Rh and Ir, derived from measurements, the mean absolute error was 0.33 eV (29% of the mean size) in rev-vdW-DF2, 0.49 (43%) in r²SCAN+rVV10, 0.33 (29%) in optB88-vdW and 0.29 (25%) in RPBE. In rev-vdW-DF2, all of them were too strong. RPBE's error is mostly that of NH₃ and two alkanes, which it binds too weakly or not at all. In rev-vdW-DF2, 7 differences between them of over 0.2 eV (0.61 on average) were 25% off, and 100% had the right sign. So rev-vdW-DF2 missed our pass mark (0.2 eV and 25%, with differences under 50% off and 85% right in sign). Trends between faces are barely tested. No measured case had a halogen, a precursor or a large ligand, or was on Mo or a compound. In all 26 whole reactions that were checked against tabulated enthalpies (of metal halides, carbonyls and RuO₄), all four methods put the way from the gaseous precursor to the film too far uphill, by a mean 1.6 to 1.9 eV a molecule (47% to 57% of the mean size). Their spread doesn't show this error, and how it's shared among the steps is unknown."], "members": [{"member": "Al₃Ta(110)", "rev-vdW-DF2": 0.26, "r²SCAN+rVV10": 0.31, "optB88-vdW": 0.25, "RPBE": 0.13}, {"member": "TaSi₂(10-12)", "note": "Ta(CH3)2Cl2* moves an atom of the slab by 0.94 Å, so it doesn't simply lie on the face as that was cut. Ta(CH3)2Cl* moves distant atoms of the slab by up to 0.92 Å, so its energy may include a change of the face itself.", "rev-vdW-DF2": -0.64, "r²SCAN+rVV10": -0.76, "optB88-vdW": -0.61, "RPBE": -0.68}, {"member": "ε-TaN(10-11)", "rev-vdW-DF2": -0.8, "r²SCAN+rVV10": -0.81, "optB88-vdW": -0.8, "RPBE": -0.95}], "agreement": {"margin": 0.05, "all methods but RPBE": {"on_each_member's_sign": {"agree": 3, "disagree": 0}, "on_each_pair's_order": {"agree": 2, "disagree": 0, "too_close_to_tell": 1}}, "all methods": {"on_each_member's_sign": {"agree": 3, "disagree": 0}, "on_each_pair's_order": {"agree": 2, "disagree": 0, "too_close_to_tell": 1}}, "r²SCAN+rVV10 against rev-vdW-DF2": {"on_each_member's_sign": {"agree": 3, "disagree": 0}, "on_each_pair's_order": {"agree": 2, "disagree": 0, "too_close_to_tell": 1}, "mean_difference": -0.0267, "mean_absolute_difference_as_percent_of_the_mean_size": 10.6, "mean_absolute_difference_in_changes_between_members_as_percent_of_their_mean_size": 16.0}, "optB88-vdW against rev-vdW-DF2": {"on_each_member's_sign": {"agree": 3, "disagree": 0}, "on_each_pair's_order": {"agree": 3, "disagree": 0}, "mean_difference": 0.00667, "mean_absolute_difference_as_percent_of_the_mean_size": 2.4, "mean_absolute_difference_in_changes_between_members_as_percent_of_their_mean_size": 3.8}, "RPBE against rev-vdW-DF2": {"on_each_member's_sign": {"agree": 3, "disagree": 0}, "on_each_pair's_order": {"agree": 3, "disagree": 0}, "mean_difference": -0.107, "mean_absolute_difference_as_percent_of_the_mean_size": 18.8, "mean_absolute_difference_in_changes_between_members_as_percent_of_their_mean_size": 10.4}}}, {"quantity": "the barrier, as the rise from the reactants to the highest of them, the top and the products, in eV", "methods_and_checks": ["Plane-wave PAW DFT. rev-vdW-DF2 made the structures and vibrations, from starts that learned potentials proposed, and r²SCAN+rVV10, optB88-vdW and RPBE are single points on those structures. optB88-vdW is close kin to rev-vdW-DF2, so their agreement shows little, and RPBE has no dispersion, so it binds large fragments too weakly. A star marks what is adsorbed. Each fragment is alone in its cell on a clean face, where a film that grows is crowded and rough. Energies are electronic, with no zero-point energy unless they say so. Against 15 barriers of small molecules on Ru, Rh, Ir and NiAl, derived from measurements (three are those of functionals that match molecular beams, one of them RPBE), the mean absolute error was 0.41 eV (46% of the mean size) in rev-vdW-DF2, 0.50 (55%) in r²SCAN+rVV10, 0.35 (39%) in optB88-vdW and 0.16 (18%) in RPBE. On average rev-vdW-DF2 put the 7 from the gas 0.56 eV (77%) too low, the 5 splittings on the surface 0.29 eV (31%) too low and the 3 recombinations 0.28 eV (22%) too high. In rev-vdW-DF2, 29 differences between them of over 0.2 eV (0.87 on average) were 58% off, and 86% had the right sign. So rev-vdW-DF2 missed our pass mark (0.2 eV and 25%, with differences under 50% off and 85% right in sign). RPBE met it. Trends between faces are barely tested. No measured case had a halogen, a precursor or a large ligand, or was on Mo or a silicide. In all 26 whole reactions that were checked against tabulated enthalpies (of metal halides, carbonyls and RuO₄), all four methods put the way from the gaseous precursor to the film too far uphill, by a mean 1.6 to 1.9 eV a molecule (47% to 57% of the mean size). Their spread doesn't show this error, and how it's shared among the steps is unknown."], "members": [{"member": "Al₃Ta(110)", "rev-vdW-DF2": 0.53, "r²SCAN+rVV10": 0.58, "optB88-vdW": 0.5, "RPBE": 0.45}, {"member": "TaSi₂(10-12)", "note": "Ta(CH3)2Cl2* moves an atom of the slab by 0.94 Å, so it doesn't simply lie on the face as that was cut. Ta(CH3)2Cl* moves distant atoms of the slab by up to 0.92 Å, so its energy may include a change of the face itself.", "r²SCAN+rVV10": 0.58, "RPBE": 0.61}, {"member": "ε-TaN(10-11)", "rev-vdW-DF2": 0.15, "r²SCAN+rVV10": 0.14, "optB88-vdW": 0.04, "RPBE": 0.0}]}]}